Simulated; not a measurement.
{"formula": "La6Ge2SbSe3", "space_group": "C2/m", "property": "electric field gradients and quadrupole couplings", "method": {"name": "r²SCAN+rVV10", "program": "dft", "known_error": "In our tests on 74 crystals, 83 quadrupole couplings of various elements lay typically 10% from the measured ones, and within 25% four times in five, though small ones can be far off."}, "notes": ["The gradients are for atoms at rest. Vzz is the tensor's principal value of largest size. A coupling is the size of eQVzz/h, for the isotope's tabulated quadrupole moment Q (Stone, IAEA, INDC(NDS)-0833, 2021). A site's number counts its element's sites in the structure's order.", "Spin–orbit coupling is left out, which can move the gradients at and beside Sb. In our tests it moved some heavy elements' by next to nothing, and Bi's in Bi₂Se₃ by over half."], "caution": "Some of these results are doubtful; see the notes after them.", "values": {"sites": {"La1": {"Vzz_1e21_V_per_m2": 1.36, "asymmetry": 0.03, "isotope": "139La", "quadrupole_coupling_size_MHz": 6.75, "highest_NQR_line_MHz": 1.45}, "La2": {"Vzz_1e21_V_per_m2": 1.12, "asymmetry": 0.52, "isotope": "139La", "quadrupole_coupling_size_MHz": 5.59, "highest_NQR_line_MHz": 1.17}, "La3": {"Vzz_1e21_V_per_m2": -1.22, "asymmetry": 0.97, "isotope": "139La", "quadrupole_coupling_size_MHz": 6.07, "highest_NQR_line_MHz": 1.17}, "Ge": {"Vzz_1e21_V_per_m2": 0.97, "asymmetry": 0.43, "isotope": "73Ge", "quadrupole_coupling_size_MHz": 4.61, "highest_NQR_line_MHz": 0.757}, "Sb": {"Vzz_1e21_V_per_m2": 2.37, "asymmetry": 0.62, "Vzz_axis": "at 56° to its shortest bond (to La)", "isotope": "121Sb", "quadrupole_coupling_size_MHz": 31.2, "highest_NQR_line_MHz": 8.78}, "Se1": {"Vzz_1e21_V_per_m2": -2.39, "asymmetry": 0.47}, "Se2": {"Vzz_1e21_V_per_m2": -2.47, "asymmetry": 0.12}}}, "structure": {"cell": {"a": 19.178, "b": 4.417, "c": 8.815, "beta": 102.71}, "sites": [["La", "4i", 0.1696, 0, 0.578], ["La", "4i", 0.1699, 0, 0.0948], ["La", "4i", 0.4959, 0, 0.7415], ["Ge", "4i", 0.3334, 0, 0.6666], ["Sb", "2a", 0, 0, 0], ["Se", "2c", 0, 0, 0.5], ["Se", "4i", 0.3352, 0, 0.1665]], "relaxed_in": "r²SCAN+rVV10", "starting_structure": "a calculated one from the Alexandria database"}, "ground_state": {"method": "r²SCAN+rVV10", "program": "dft", "energy_above_hull_meV_per_atom": 17, "magnetic_order": "none"}, "notes_on_the_results": {"notes": ["At Sb, a coarser mesh of k-points changes the gradient by 8%.", "By Löwdin's projections, Sb's p orbital along the axis of Vzz holds 1.30 electrons, and the two across it 1.28 each on average. These counts move charge from anions to cations, so they compare only between sites with like neighbours, and to about 0.03 electron. In our tests an imbalance of under 0.2 electron followed the gradient poorly.", "At La1, La2, La3, Ge, Se1 and Se2, a coarser mesh of k-points may change the gradient by up to a quarter, or by 0.04 × 10²¹ V/m² where it is small.", "Where the asymmetry is near 1, Vzz's sign and axis say little."]}, "run_times": {"this_property": ["r²SCAN+rVV10 single point with electric field gradients, 2 runs (12 atoms): 25 s (288 k-points) and 40 s (600 k-points) on 16 vCPUs (AMD EPYC).", "r²SCAN+rVV10 single point (12 atoms, 288 k-points): 36 s on 16 vCPUs (AMD EPYC).", "Together these used 27 vCPU-minutes."]}}